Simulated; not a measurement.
{"step": "Ni(tmeda)Cl2* → Ni(tmeda)Cl* + Cl*", "abbreviations": {"tmeda": "tetramethylethylenediamine, C6H16N2"}, "face": "NiSi(111)", "about": "Part of a network of reactions for the thermal atomic layer deposition of NiSi on itself. The slab was cut from the crystal at rev-vdW-DF2's lattice (a = 5.156, b = 3.364, c = 5.600 Å), and is 8.2 Å thick, with its lowest 57% of atoms held and Ni and Si outermost. In rev-vdW-DF2 it had the lowest surface energy, by only 1 to 3%, of 39 endings of 9 low-index faces that aren't polar, each in its smallest cell, at chemical potentials midway between those of the film's equilibria with its two neighbouring solids. In rev-vdW-DF2's tests of this slab with Cl, CO and an adatom, a finer k-mesh than the energies' moved an energy of adsorption by up to 0.01 eV (0.8%), a wider cell (where the site was the same) by 0.009 eV (0.7%), and more held layers by 0.03 eV (2.3%), where the percentages are of those energies' mean size.", "method": "Plane-wave PAW DFT in our DFT code. rev-vdW-DF2 made the structures and vibrations, from starts that learned potentials proposed, and r²SCAN+rVV10, optB88-vdW and RPBE are single points on those structures. optB88-vdW is close kin to rev-vdW-DF2, so their agreement shows little, and RPBE has no dispersion, so it binds large fragments too weakly. A star marks what is adsorbed. Each fragment is alone in its cell on a clean face, where a film that grows is crowded and rough. Energies are electronic, with no zero-point energy unless they say so. The slab is Ni56Si64, with its lowest 68 atoms held, in a cell of 1.54 nm² by 27.5 Å, with a dipole correction. Its k-mesh is 2×2 shifted for structures and 3×3 shifted for energies, which are extrapolated from a Gaussian smearing of 0.2 eV. Each energy had a search for lower electronic states. rev-vdW-DF2's also tested for a magnet, and the other methods have spin only where it found one. Wavenumbers are with the slab held still, so by the reduced mass the stretch of a bond to one of its atoms is too low, by up to about half where that atom is much the lighter. Reactants and products are each at their lowest found, and apart, from runs that aren't among those timed here. For a metal complex that any cycle doses, a whole silane, H2, O2, O3 and N2O, that is only among the forms in which it lands from the gas. Free molecules and solids were relaxed in rev-vdW-DF2 too, in cells and meshes of their own, and each method has one cutoff for them and the slab. Atoms count as bonded within 1.22 times the sum of their covalent radii plus 0.1 Å, and hollows of different stacking aren't told apart.", "search": "The learned potential PET-MAD began 18 scans and 40 guesses with the bonds half made, and refined the lowest, which it also tried at 24 other places. Another learned potential climbed from 32 copies of the lowest tops. DFT tried 3 of the lowest paths, and a lower one may exist. Moves between sites and conformers are taken to be faster than the step. One calculator jumped between all these structures, which is the likely cause of any warning on its trajectory's energy.", "known_errors": ["Against 15 barriers of small molecules on Ru, Rh, Ir and NiAl, derived from measurements (three are those of functionals that match molecular beams, one of them RPBE), the mean absolute error was 0.41 eV (46% of the mean size) in rev-vdW-DF2, 0.50 (55%) in r²SCAN+rVV10, 0.35 (39%) in optB88-vdW and 0.16 (18%) in RPBE. On average rev-vdW-DF2 put the 7 from the gas 0.56 eV (77%) too low, the 5 splittings on the surface 0.29 eV (31%) too low and the 3 recombinations 0.28 eV (22%) too high. In rev-vdW-DF2, 29 differences between them of over 0.2 eV (0.87 on average) were 58% off, and 86% had the right sign. So rev-vdW-DF2 missed our pass mark (0.2 eV and 25%, with differences under 50% off and 85% right in sign). RPBE met it. Trends between faces are barely tested. No measured case had a halogen, a precursor or a large ligand, or was on Mo or a silicide.", "In all 26 whole reactions that were checked against tabulated enthalpies (of metal halides, carbonyls and RuO₄), all four methods put the way from the gaseous precursor to the film too far uphill, by a mean 1.6 to 1.9 eV a molecule (47% to 57% of the mean size). Their spread doesn't show this error, and how it's shared among the steps is unknown.", "A random 162 steps were searched again on PET-MAD alone, about three times as hard and from another seed. In rev-vdW-DF2 its top was over 0.1 eV lower (about 14% of a typical barrier) in 24, and that much higher in 11. Only 10 of the lower ones were converged saddles that lead to the products, and those were at most 0.5 eV lower.", "As a test of the program alone, VASP made r²SCAN+rVV10 single points on the same structures for 1099 steps of smaller fragments without spin. Its barriers differed from our DFT code's by a mean 0.004 eV (0.6% of their mean size), and by at most 0.03."], "outcome": "The top is a saddle that was converged on DFT's forces, with a negative curvature along its mode. DFT relaxations from its two sides gave the structures before and after it. Those could stop at 0.05 eV/Å, so either may be a shelf and no true minimum.", "top_above_the_reactants_eV": {"rev-vdW-DF2": 0.11, "r²SCAN+rVV10": 0.17, "optB88-vdW": 0.11, "RPBE": 0.06, "range": "0.11 eV, 98% of their mean size (0.06 eV without RPBE)"}, "top_above_the_free_molecule_eV": {"rev-vdW-DF2": -2.1, "r²SCAN+rVV10": -2.01, "optB88-vdW": -2.24, "RPBE": -0.44, "range": "1.80 eV, 106% of their mean size (0.23 eV without RPBE)", "signs": "agree"}, "reaction_energy_eV": {"rev-vdW-DF2": -2.36, "r²SCAN+rVV10": -2.27, "optB88-vdW": -2.18, "RPBE": -2.04, "range": "0.32 eV, 14% of their mean size (0.18 eV without RPBE)", "signs": "agree"}, "rates": {"about": "By transition-state theory, at kT/h over the highest in free energy of the top and the two sides, with no tunnelling, diffusion or count of equivalent paths. Where two fragments meet, a constant is per site, and is to be multiplied by both coverages. The adsorbate's atoms vibrate harmonically on a rigid slab, with imaginary modes and those under 50 cm⁻¹ raised to that, which understates the entropy of what is loosely bound.", "°C": [200, 300, 400], "forward": {"rev-vdW-DF2_zero_point_change_to_the_top_eV": -0.01, "rev-vdW-DF2_prefactor_over_the_top_at_300_°C_per_s": "3.4e+12", "log10_rate_constant_per_s": {"rev-vdW-DF2": [11.4, 11.6, 11.8], "r²SCAN+rVV10": [10.8, 11.1, 11.3], "optB88-vdW": [11.5, 11.7, 11.8], "RPBE": [12.0, 12.1, 12.2], "range": [1.2, 1.0, 0.9], "range_without_RPBE": [0.7, 0.6, 0.5]}}, "backward": {"rev-vdW-DF2_zero_point_change_to_the_top_eV": -0.03, "rev-vdW-DF2_prefactor_over_the_top_at_300_°C_per_s": "3.4e+13", "log10_rate_constant_per_s": {"rev-vdW-DF2": [-12.5, -7.9, -4.7], "r²SCAN+rVV10": [-12.2, -7.7, -4.5], "optB88-vdW": [-10.6, -6.3, -3.3], "RPBE": [-8.5, -4.6, -1.9], "range": [4.0, 3.3, 2.8], "range_without_RPBE": [1.9, 1.6, 1.4]}}, "from_the_gas": {"about": "Of an ideal gas that is trapped at every collision, and then either leaves or takes this step, on 15 sites a nm².", "collisions_per_site_and_s_at_10_Pa": [5200.0, 4700.0, 4300.0], "log10_chance_per_collision": {"rev-vdW-DF2": [0.0, 0.0, 0.0], "r²SCAN+rVV10": [0.0, 0.0, 0.0], "optB88-vdW": [0.0, 0.0, 0.0], "RPBE": [-0.5, -1.1, -1.5], "range": [0.5, 1.1, 1.5], "range_without_RPBE": [0.0, 0.0, 0.0]}}}, "in_rev-vdW-DF2": {"apart": {"Ni(tmeda)Cl2*": "Ni to 1 Si; Cl to 1 Si (×2)", "Ni(tmeda)Cl*": "Ni to 2 Ni and 3 Si; N to 1 Si; Cl to 1 Si", "Cl*": "Cl to 1 Si"}, "along_the_path": {"before": {"eV_against_the_top_on_the_structures_mesh": -0.09, "parting_Ni1–Cl27_Å": 2.39, "bonded": "Cl to 1 Si (×2)"}, "top": {"eV_against_the_top_on_the_structures_mesh": 0.0, "parting_Ni1–Cl27_Å": 3.2, "bonded": "Ni to 1 Ni; Cl to 1 Si (×2)"}, "after": {"eV_against_the_top_on_the_structures_mesh": -2.03, "parting_Ni1–Cl27_Å": 5.37, "bonded": "Ni to 1 Ni and 3 Si; Cl to 1 Si (×2)"}}, "at_the_top": {"bonds_to_the_slab_Å": {"Ni1–Ni(s)": [2.63], "Cl26–Si(s)": [2.2], "Cl27–Si(s)": [2.18]}, "own_bonds_Å": {"Ni1–N6": 2.11, "C2–N6": 1.48, "N6–C7": 1.48, "N6–C11": 1.48, "C11–C14": 1.52, "Ni1–N17": 2.08, "C14–N17": 1.48, "N17–C18": 1.49, "N17–C22": 1.48, "Ni1–Cl26": 2.31}, "bader_charge_e": -0.68, "bader_charges_e": {"Ni1": 0.58, "C2": 0.28, "N6": -0.94, "C7": 0.31, "C11": 0.31, "C14": 0.31, "N17": -0.94, "C18": 0.29, "C22": 0.29, "Cl26": -0.69, "Cl27": -0.75}, "work_function_eV": {"clean": 4.92, "with_it": 3.41}, "d_band_centre_of_the_bonded_atoms_when_clean_eV": -2.01, "moment_of_the_cell_μB": 1.11, "largest_move_of_a_slab_atom_Å": 0.31, "wavenumbers_cm-1": "37i 42 48 59 63 81 89 96 114 134 164 166 187 204 208 232 244 253 263 267 285 298 302 378 387 434 447 466 483 584 763 790 921 936 984 994 1002 1028 1043 1076 1079 1104 1141 1166 1191 1221 1222 1261 1265 1332 1365 1384 1385 1410 1415 1417 1418 1421 1431 1439 1443 1444 1447 1451 1464 2885 2887 2889 2894 2899 2905 2978 2986 2997 2999 3001 3017 3022 3041 3041 3065", "structure_Å": "Ni1 0.00 0.00 2.37; C2 2.35 -1.80 2.63; H3 1.65 -2.56 2.26; H4 3.14 -2.30 3.24; H5 2.83 -1.32 1.76; N6 1.65 -0.78 3.43; C7 2.64 0.24 3.85; H8 3.10 0.69 2.96; H9 2.15 1.02 4.43; H10 3.43 -0.23 4.46; C11 1.04 -1.42 4.62; H12 1.75 -2.14 5.08; H13 0.85 -0.63 5.37; C14 -0.24 -2.12 4.24; H15 -0.71 -2.59 5.13; H16 -0.05 -2.91 3.50; N17 -1.19 -1.16 3.61; C18 -1.73 -0.24 4.65; H19 -2.50 0.39 4.19; H20 -2.18 -0.82 5.48; H21 -0.94 0.41 5.04; C22 -2.32 -1.91 3.03; H23 -3.00 -1.21 2.52; H24 -2.88 -2.44 3.82; H25 -1.95 -2.63 2.30; Cl26 0.69 2.20 2.13; Cl27 -2.72 1.62 1.92; Ni(s) -0.27 -0.10 -0.25; Si(s) 1.00 1.87 -0.02; Si(s) -2.27 1.00 -0.12"}}, "notes": ["Whatever has over nine atoms other than H is in a wider cell than the rest. Each energy is taken against its own cell's clean slab.", "Past the top further bonds part, to give Ni(tmeda)* + 2 Cl*, so the path doesn't end at the equation's products, and any backward rate follows only from detailed balance."], "doubts": ["Some of these results are doubtful; see the notes after them."], "notes_on_the_results": {"doubts": ["Each method takes the free molecule at its own lowest spin, with 0 unpaired electrons in rev-vdW-DF2, but 2 in r²SCAN+rVV10 and 2 in RPBE. On the surface they all began from rev-vdW-DF2's spin, so one that favours another may bind it too weakly, by up to several tenths of an eV.", "On PET-MAD the molecule broke as it landed in 17 of 112 tries, so it probably also has a faster way to split than this one."]}, "run_times": ["a search for a fragment's poses with the learned potential PET-MAD (147 atoms): 1,884 s on 16 vCPUs (AMD EPYC).", "a search for a step's saddles with the learned potential PET-MAD (147 atoms): 2,157 s on 16 vCPUs (AMD EPYC).", "rev-vdW-DF2 search for a saddle and its ends in our DFT code, with the learned potential PET-MAD choosing the steps, 2 runs (147 atoms): 2,633 to 3,200 s each on 16 vCPUs (AMD EPYC).", "rev-vdW-DF2 relaxation of a slab in our DFT code (120 atoms): 55 s on 16 vCPUs (AMD EPYC).", "rev-vdW-DF2 single point on a slab in our DFT code, with a search for lower electronic states, 2 runs (120 atoms): 36 to 471 s each on 16 vCPUs (AMD EPYC).", "r²SCAN+rVV10 single point on a slab in our DFT code, with a search for lower electronic states (120 atoms): 214 s on 16 vCPUs (AMD EPYC).", "optB88-vdW single point on a slab in our DFT code, with a search for lower electronic states (120 atoms): 69 s on 16 vCPUs (AMD EPYC).", "RPBE single point on a slab in our DFT code, with a search for lower electronic states (120 atoms): 54 s on 16 vCPUs (AMD EPYC).", "searches for saddles and their ends with a learned potential, and not DFT (147 atoms): 25 s on one shared H100.", "rev-vdW-DF2 single point on a slab in our DFT code, with a search for lower electronic states (147 atoms): 360 s on 32 vCPUs (AMD EPYC).", "r²SCAN+rVV10 single point on a slab in our DFT code, with a search for lower electronic states (147 atoms): 582 s on 32 vCPUs (AMD EPYC).", "optB88-vdW single point on a slab in our DFT code, with a search for lower electronic states (147 atoms): 407 s on 32 vCPUs (AMD EPYC).", "RPBE single point on a slab in our DFT code, with a search for lower electronic states (147 atoms): 388 s on 32 vCPUs (AMD EPYC).", "rev-vdW-DF2 force constants of an adsorbate by finite differences in our DFT code, 5 runs (147 atoms): 1,582 to 2,180 s each on 16 vCPUs (AMD EPYC, Intel Xeon)."]}